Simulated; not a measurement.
{"material": "amorphous Al₀.₉Si₀.₁O₀.₉₄N₀.₄ on 4H-SiC", "family": "amorphous insulators on GaN and silicon carbide", "design": {"channel": "4H-SiC", "host": "Al", "guest": "Si", "share": 0.1, "nitrogen": 0.3}, "what": "one cell of amorphous Al₀.₉Si₀.₁O₀.₉₄N₀.₄", "formula": "Al50N22O52Si5", "method": "Quenched from the melt with the learned potential PET-MAD, which also gave the vibrations, and relaxed with its cell in r²SCAN (our DFT code). The gap with vibrations is from one snapshot, so its difference from the gap at rest is noisy. A gap is at Γ. It passes over one filled level for every 20 anions, and up to as many empty ones that are spread over fewer than ten atoms. Our DFT code is version 0.2.0, and VASP is version 6.6.1, in our patched build r10. PET-MAD gives forces in two ways, as the gradient of its energy and by a quicker direct prediction, which needn't agree with it. This cell was quenched with the gradient, and the glasses in the method's own check against measurements with the direct forces. The optical permittivity is from r²SCAN in VASP.", "check_against_measurements": {"summary": "Barriers for holes were compared with 18 photoemission values from three groups, mostly of simple oxides on GaN. A change of insulator within one group's values was 0.63 eV off, against 1.03 eV for predicting no change, but among the metal oxides alone it was hardly better than predicting no change. Barriers for electrons failed the same check (1.6 eV off, no better than no change), and oxynitrides, the interface's own dipole and the other properties are unchecked.", "properties": {"barrier for holes": {"bar": "missed, with an error in a change of 0.63 eV, where 0.5 was allowed and predicting no change gives 1.03", "least_change_taken_as_resolved": "0.65 eV"}}, "failed": {"barrier for electrons": "an error in a change of 1.63 eV, against a bar of 0.50 and 1.60 for predicting no change"}}, "known_limit": "Against 12 measured cases on GaN and SiC, ten of this method's conduction edges were within about 0.8 eV, as often high as low. MgO's was about 3 eV too low, and that of an oxide of Al and Ti 1.5 eV too high. So a change in the barrier for electrons between insulators was no better than predicting none.", "caveats": ["By our own rule, a cell is partly crystallised if its cations' strongest Bragg peak is over half a perfect crystal's. Glassy ones have 0.15 to 0.4 of it, and some lie between.", "The hybrid's gaps of these glasses can miss those of real films by about 2 eV either way. Silica's is 9.9 eV against a measured 8.9 (Afanas'ev and Stesmans, 2000), and MgO's barriers on GaN are 2.3 eV for holes and 0.1 for electrons, against a measured 1.2 and 2.8 (Supardan and colleagues, 2019)."], "quench_ps": 13.8, "partly_crystallised": false, "density_g_cm3": 3.004, "optical_permittivity_zz": 3.18, "gap_ev": {"r2scan": 3.579, "hse06": 4.458, "dielectric_dependent_pbe0": 5.76, "dielectric_dependent_pbe0_with_vibrations": 5.491}, "cations": {"Al": {"anions_around": 4.32, "median_bond_angstrom": 1.842}, "Si": {"anions_around": 4.0, "median_bond_angstrom": 1.674}}, "largest_force_left_ev_angstrom": 0.038, "structure_from_learned_potential": {"lattice_angstrom": [[11.355, 0.0, 0.0], [0.0, 11.355, 0.0], [0.0, 0.0, 11.355]], "sites_fractional": [["O", 0.3739, 0.2077, 0.5837], ["Al", 0.4301, 0.9415, 0.2746], ["O", 0.0888, 0.5032, 0.1718], ["Al", 0.3456, 0.5755, 0.8418], ["O", 0.5627, 0.0229, 0.2868], ["O", 0.8913, 0.0665, 0.6766], ["O", 0.493, 0.5638, 0.8816], ["O", 0.2575, 0.8454, 0.9861], ["Al", 0.5914, 0.328, 0.7486], ["Al", 0.5415, 0.7394, 0.3241], ["O", 0.2385, 0.3158, 0.0947], ["O", 0.4082, 0.9441, 0.1148], ["N", 0.9818, 0.2658, 0.1448], ["O", 0.2593, 0.7524, 0.5507], ["Al", 0.1071, 0.9907, 0.7524], ["O", 0.039, 0.8564, 0.1141], ["Al", 0.5481, 0.5451, 0.5426], ["O", 0.4897, 0.4006, 0.0447], ["Al", 0.0061, 0.7329, 0.7126], ["Al", 0.6375, 0.325, 0.5137], ["Al", 0.938, 0.3546, 0.4688], ["Al", 0.73, 0.1495, 0.386], ["Al", 0.2208, 0.5583, 0.1026], ["Al", 0.8425, 0.1932, 0.1266], ["Al", 0.207, 0.344, 0.9258], ["Al", 0.9055, 0.926, 0.0987], ["N", 0.1103, 0.6058, 0.6795], ["Al", 0.3215, 0.7177, 0.4113], ["Al", 0.3657, 0.522, 0.3247], ["Al", 0.3794, 0.3609, 0.1564], ["O", 0.8905, 0.6756, 0.6042], ["N", 0.1534, 0.8976, 0.3614], ["O", 0.4577, 0.7258, 0.0467], ["O", 0.7496, 0.8526, 0.5989], ["Al", 0.0268, 0.2556, 0.7619], ["O", 0.6077, 0.8181, 0.1962], ["O", 0.6465, 0.9854, 0.0565], ["O", 0.9932, 0.3372, 0.6129], ["N", 0.8218, 0.4725, 0.2087], ["Al", 0.8876, 0.9198, 0.6509], ["Al", 0.0543, 0.1056, 0.9986], ["N", 0.5699, 0.2041, 0.4199], ["N", 0.554, 0.9886, 0.6097], ["O", 0.545, 0.2474, 0.884], ["Al", 0.8916, 0.6496, 0.4536], ["Al", 0.5208, 0.1427, 0.5736], ["Al", 0.3368, 0.8642, 0.8506], ["Al", 0.1056, 0.4454, 0.6402], ["O", 0.5875, 0.8316, 0.4351], ["Al", 0.1269, 0.2257, 0.1943], ["O", 0.7327, 0.2692, 0.0303], ["O", 0.6317, 0.6251, 0.6558], ["O", 0.8288, 0.8834, 0.226], ["O", 0.263, 0.9673, 0.7573], ["O", 0.0871, 0.4073, 0.7953], ["N", 0.3864, 0.7925, 0.287], ["Si", 0.4058, 0.2034, 0.8615], ["O", 0.7589, 0.1188, 0.2365], ["O", 0.3562, 0.132, 0.9698], ["Si", 0.4883, 0.1539, 0.3009], ["Al", 0.3364, 0.0961, 0.1173], ["O", 0.2424, 0.0179, 0.5314], ["Al", 0.8057, 0.3564, 0.911], ["Al", 0.536, 0.8674, 0.0436], ["Al", 0.7582, 0.5023, 0.348], ["O", 0.7411, 0.0121, 0.45], ["N", 0.8864, 0.4716, 0.9853], ["O", 0.8697, 0.8142, 0.767], ["N", 0.2242, 0.5187, 0.9435], ["Al", 0.777, 0.1511, 0.7261], ["O", 0.845, 0.6781, 0.0872], ["O", 0.4935, 0.8988, 0.8801], ["O", 0.3318, 0.3706, 0.3308], ["O", 0.6422, 0.4625, 0.4396], ["N", 0.9887, 0.6896, 0.3246], ["N", 0.0254, 0.7064, 0.8875], ["O", 0.8686, 0.2528, 0.8106], ["O", 0.1285, 0.1402, 0.7047], ["Al", 0.575, 0.2743, 0.0424], ["O", 0.7572, 0.6654, 0.3557], ["N", 0.3701, 0.5319, 0.1648], ["N", 0.3234, 0.3136, 0.8095], ["Al", 0.688, 0.9628, 0.2132], ["Al", 0.1047, 0.8281, 0.9708], ["O", 0.6911, 0.4223, 0.8221], ["O", 0.3296, 0.5344, 0.6836], ["Al", 0.2839, 0.0988, 0.6596], ["O", 0.8718, 0.4963, 0.4555], ["O", 0.1693, 0.0935, 0.1129], ["N", 0.6578, 0.2231, 0.6466], ["N", 0.4761, 0.2171, 0.1651], ["Al", 0.8634, 0.7309, 0.9199], ["Al", 0.9586, 0.4197, 0.1296], ["Al", 0.098, 0.7983, 0.2521], ["O", 0.824, 0.8665, 0.9784], ["Al", 0.3574, 0.3632, 0.6509], ["O", 0.6513, 0.5632, 0.056], ["Al", 0.204, 0.3263, 0.416], ["Al", 0.7627, 0.0066, 0.9535], ["Al", 0.161, 0.8841, 0.5219], ["N", 0.3531, 0.0801, 0.2999], ["N", 0.0494, 0.878, 0.6418], ["N", 0.8921, 0.0713, 0.0326], ["Al", 0.3319, 0.7877, 0.1222], ["Al", 0.7606, 0.7191, 0.6865], ["O", 0.0689, 0.9712, 0.9028], ["N", 0.5167, 0.4059, 0.6248], ["Al", 0.5509, 0.9967, 0.7697], ["N", 0.4607, 0.6163, 0.4224], ["N", 0.1399, 0.1975, 0.3527], ["Si", 0.6502, 0.9246, 0.5187], ["Si", 0.2523, 0.6613, 0.6677], ["O", 0.4357, 0.1049, 0.7598], ["Al", 0.0854, 0.5547, 0.3201], ["Al", 0.0919, 0.5602, 0.8561], ["O", 0.7445, 0.6626, 0.8398], ["O", 0.8029, 0.2759, 0.4416], ["Si", 0.788, 0.5418, 0.0806], ["Al", 0.6289, 0.5661, 0.8094], ["O", 0.0706, 0.4223, 0.4021], ["O", 0.2291, 0.5966, 0.3679], ["Al", 0.496, 0.5616, 0.049], ["Al", 0.846, 0.7262, 0.2376], ["Al", 0.2114, 0.0559, 0.3777], ["O", 0.6949, 0.0477, 0.8214], ["N", 0.3057, 0.7236, 0.7878], ["O", 0.1963, 0.7094, 0.1543], ["O", 0.2252, 0.379, 0.5639], ["O", 0.0921, 0.2286, 0.9119]]}, "structure_after_r2scan": {"lattice_angstrom": [[11.152, -0.089, -0.029], [-0.089, 11.693, 0.162], [-0.029, 0.162, 11.151]], "sites_fractional": [["O", 0.3682, 0.2101, 0.5798], ["Al", 0.428, 0.9375, 0.2789], ["O", 0.085, 0.508, 0.1756], ["Al", 0.3286, 0.5755, 0.8428], ["O", 0.565, 0.0192, 0.29], ["O", 0.8922, 0.0622, 0.683], ["O", 0.478, 0.5569, 0.8868], ["O", 0.2602, 0.8385, 0.9836], ["Al", 0.5954, 0.3323, 0.7485], ["Al", 0.549, 0.7416, 0.3288], ["O", 0.242, 0.3137, 0.0964], ["O", 0.4098, 0.9405, 0.1154], ["N", 0.98, 0.2734, 0.1534], ["O", 0.2651, 0.7568, 0.5453], ["Al", 0.1048, 0.9882, 0.7434], ["O", 0.041, 0.8492, 0.1094], ["Al", 0.5509, 0.5408, 0.5479], ["O", 0.5143, 0.4063, 0.0741], ["Al", 0.0036, 0.7293, 0.7064], ["Al", 0.6373, 0.3238, 0.5086], ["Al", 0.9384, 0.3571, 0.4667], ["Al", 0.734, 0.1495, 0.3882], ["Al", 0.2194, 0.5608, 0.106], ["Al", 0.8497, 0.1895, 0.1261], ["Al", 0.2045, 0.3461, 0.9292], ["Al", 0.9136, 0.9289, 0.0992], ["N", 0.0982, 0.6116, 0.6453], ["Al", 0.3306, 0.7084, 0.4142], ["Al", 0.3709, 0.5197, 0.3269], ["Al", 0.3836, 0.3595, 0.1642], ["O", 0.8747, 0.6798, 0.6032], ["N", 0.1476, 0.904, 0.3537], ["O", 0.4657, 0.7252, 0.0505], ["O", 0.736, 0.8591, 0.6116], ["Al", 0.0311, 0.2562, 0.7578], ["O", 0.6149, 0.8197, 0.1989], ["O", 0.6491, 0.9871, 0.0585], ["O", 0.9958, 0.3372, 0.6119], ["N", 0.8122, 0.4757, 0.1991], ["Al", 0.8844, 0.9209, 0.6484], ["Al", 0.0651, 0.0958, 0.9878], ["N", 0.5717, 0.2019, 0.4174], ["N", 0.544, 0.9963, 0.6078], ["O", 0.5418, 0.2569, 0.8901], ["Al", 0.8934, 0.6473, 0.456], ["Al", 0.5175, 0.1484, 0.5766], ["Al", 0.3357, 0.8572, 0.8433], ["Al", 0.1054, 0.4538, 0.6413], ["O", 0.587, 0.8361, 0.4389], ["Al", 0.1279, 0.2257, 0.1919], ["O", 0.7415, 0.2707, 0.0301], ["O", 0.6248, 0.6194, 0.6651], ["O", 0.8352, 0.8842, 0.2287], ["O", 0.265, 0.9656, 0.7533], ["O", 0.0772, 0.4119, 0.7976], ["N", 0.389, 0.7901, 0.2892], ["Si", 0.403, 0.2052, 0.8631], ["O", 0.7642, 0.1146, 0.2382], ["O", 0.3517, 0.1261, 0.9675], ["Si", 0.4906, 0.1465, 0.2992], ["Al", 0.3389, 0.0925, 0.1186], ["O", 0.2406, 0.0164, 0.5286], ["Al", 0.8147, 0.3562, 0.9086], ["Al", 0.5396, 0.8685, 0.0456], ["Al", 0.7572, 0.5057, 0.3437], ["O", 0.7446, 0.0153, 0.4587], ["N", 0.9023, 0.4772, 0.9784], ["O", 0.8723, 0.8157, 0.7652], ["N", 0.2085, 0.5151, 0.9489], ["Al", 0.7795, 0.152, 0.7246], ["O", 0.8446, 0.6815, 0.0836], ["O", 0.4932, 0.8974, 0.8781], ["O", 0.3393, 0.3708, 0.3329], ["O", 0.6431, 0.4607, 0.4388], ["N", 0.9909, 0.6883, 0.3252], ["N", 0.0216, 0.7001, 0.8854], ["O", 0.8705, 0.253, 0.8088], ["O", 0.1295, 0.1377, 0.7039], ["Al", 0.5812, 0.2776, 0.0475], ["O", 0.7544, 0.6634, 0.3513], ["N", 0.3701, 0.5295, 0.1636], ["N", 0.3199, 0.3142, 0.8125], ["Al", 0.6926, 0.9629, 0.2172], ["Al", 0.1056, 0.8196, 0.9648], ["O", 0.6956, 0.4251, 0.8243], ["O", 0.3171, 0.5356, 0.6841], ["Al", 0.2834, 0.0968, 0.6552], ["O", 0.8759, 0.4977, 0.4513], ["O", 0.1677, 0.0945, 0.1138], ["N", 0.6587, 0.2276, 0.6471], ["N", 0.4759, 0.2107, 0.1613], ["Al", 0.8616, 0.7456, 0.914], ["Al", 0.9568, 0.4205, 0.1398], ["Al", 0.1011, 0.7967, 0.252], ["O", 0.8262, 0.8739, 0.9782], ["Al", 0.354, 0.3611, 0.652], ["O", 0.6589, 0.5639, 0.018], ["Al", 0.2056, 0.3227, 0.4176], ["Al", 0.7658, 0.0106, 0.9543], ["Al", 0.1632, 0.8825, 0.5156], ["N", 0.3538, 0.0732, 0.2982], ["N", 0.0473, 0.8769, 0.6348], ["N", 0.9011, 0.0727, 0.0327], ["Al", 0.3361, 0.7856, 0.1231], ["Al", 0.7481, 0.7214, 0.6872], ["O", 0.0715, 0.9649, 0.8986], ["N", 0.5135, 0.4014, 0.6221], ["Al", 0.5474, 0.0014, 0.7708], ["N", 0.4693, 0.6146, 0.4214], ["N", 0.1447, 0.197, 0.3526], ["Si", 0.6433, 0.9308, 0.5229], ["Si", 0.2426, 0.6607, 0.6606], ["O", 0.4386, 0.1139, 0.7595], ["Al", 0.0864, 0.555, 0.326], ["Al", 0.0494, 0.5405, 0.895], ["O", 0.7415, 0.6717, 0.8418], ["O", 0.8041, 0.2778, 0.4375], ["Si", 0.7943, 0.5485, 0.0686], ["Al", 0.6297, 0.5653, 0.8369], ["O", 0.0715, 0.4161, 0.3941], ["O", 0.2346, 0.5907, 0.3732], ["Al", 0.4962, 0.562, 0.0515], ["Al", 0.8472, 0.7305, 0.2358], ["Al", 0.2074, 0.0559, 0.3734], ["O", 0.6927, 0.0531, 0.8226], ["N", 0.2946, 0.7208, 0.7843], ["O", 0.199, 0.7065, 0.1572], ["O", 0.2223, 0.3804, 0.5641], ["O", 0.0935, 0.2273, 0.911]]}, "run_times": ["r²SCAN and HSE06 on the channel's crystal in our DFT code (8 atoms): 8 s on 16 vCPUs (Intel Xeon).", "melt and quench of the insulator on the channel with PET-MAD, 10 runs (298 atoms): 818 to 1,655 s each on 16 vCPUs (AMD EPYC, Intel Xeon).", "r²SCAN relaxation of the stack in our DFT code, 10 runs (394 atoms): 141 to 521 s each on 16 vCPUs (AMD EPYC, Intel Xeon).", "melt, quench and vibrations of the glass with PET-MAD, on its energy's gradient, 6 runs (129 atoms): 3,103 to 5,280 s each on 4 vCPUs (AMD EPYC, Intel Xeon).", "r²SCAN relaxation of the glass in our DFT code, 6 runs (129 atoms): 105 to 243 s each on 16 vCPUs (AMD EPYC).", "levels of the glass in our DFT code, once with HSE06 and twice with dielectric-dependent PBE0, 6 runs (129 atoms): 120 to 178 s each on 16 vCPUs (AMD EPYC)."]}